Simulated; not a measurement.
{"formula": "Ca3Ag2Al7", "space_group": "R-3m", "property": "phonon spectrum", "method": {"name": "harmonic phonons by finite displacements in r²SCAN", "program": "The DFT code for the forces and phonopy 4.13 for the interpolation, with our own scripts for the force constants and sums", "known_error": "In our tests on crystals that r²SCAN makes metals without moments, the entropy at 298 K was typically 2% from the measured one and at worst 13% too low (13 crystals), the highest optical frequency at Γ, without any longitudinal shift, typically 4% and at worst 14% (14), and the zone's boundary wasn't tested."}, "notes": ["The force constants are from frozen waves at 4 distinct wavevectors, on a superlattice that is at least 11 Å across.", "The electrons are smeared by 0.15 eV, which weakens any anomaly that comes from the Fermi surface.", "The sums over the modes are given whether or not the crystal survives to each temperature, and leave out anharmonicity, thermal expansion and the electrons' part.", "The k-points can move a metal's low modes far: in our tests a denser mesh raised one by half in one metal, and made a large imaginary one real in another.", "An instability that the Fermi surface causes between the calculated wavevectors could be missed, as could a weak one to a uniform strain.", "The Debye temperature is that of a Debye spectrum with the same mean frequency, and can lie far from the usual one, which rests on the sound waves.", "The dispersion's lines are in the reciprocal axes of the conventional cell, and run from Γ up to the wave that doubles the primitive cell. A point with * is interpolated, which is least sure for the lowest branches, and can make a real mode imaginary.", "Wavevectors q are in the reciprocal axes of the conventional cell."], "values": {"has_imaginary_modes": false, "highest_frequency_cm-1": 365, "optical_frequencies_at_gamma_cm-1": [86, 86, 96, 96, 115, 123, 128, 128, 167, 167, 168, 177, 177, 183, 196, 196, 209, 209, 210, 210, 217, 234, 234, 235, 235, 249, 262, 262, 266, 266, 293, 361, 363], "frequencies_at_zone_boundary_cm-1": {"q = (0, 0, 3/2)": [55, 55, 74, 74, 86, 86, 92, 117, 122, 130, 130, 134, 170, 170, 177, 177, 184, 194, 194, 210, 210, 213, 213, 215, 226, 226, 239, 239, 251, 262, 262, 269, 269, 291, 362, 365], "q = (0, 1/2, 1)": [63, 76, 77, 79, 98, 106, 114, 146, 146, 150, 150, 163, 163, 164, 174, 175, 188, 189, 191, 201, 203, 207, 211, 226, 227, 231, 233, 247, 251, 253, 260, 262, 272, 297, 321, 327], "q = (1/2, 0, 1/2)": [63, 76, 77, 79, 88, 109, 116, 145, 147, 152, 153, 161, 164, 166, 170, 175, 187, 188, 193, 202, 204, 210, 210, 218, 228, 236, 238, 243, 248, 258, 259, 268, 270, 291, 322, 327]}, "dispersion_cm-1": {"(ζ, 0, 0)": {"ζ = 0": [0, 0, 0, 86, 86, 96, 96, 115, 123, 128, 128, 167, 167, 168, 177, 177, 183, 196, 196, 209, 209, 210, 210, 217, 234, 234, 235, 235, 249, 262, 262, 266, 266, 293, 361, 363], "ζ = 3/4*": [58, 63, 78, 82, 84, 102, 115, 118, 127, 137, 143, 166, 168, 172, 175, 176, 177, 193, 194, 196, 202, 203, 215, 218, 234, 237, 239, 246, 251, 254, 261, 262, 267, 292, 344, 349], "ζ = 3/2": [63, 76, 77, 79, 98, 106, 114, 146, 146, 150, 150, 163, 163, 164, 174, 175, 188, 189, 191, 201, 203, 207, 211, 226, 227, 231, 233, 247, 251, 253, 260, 262, 272, 297, 321, 327]}, "(ζ, ζ, 0)": {"ζ = 0": [0, 0, 0, 86, 86, 96, 96, 115, 123, 128, 128, 167, 167, 168, 177, 177, 183, 196, 196, 209, 209, 210, 210, 217, 234, 234, 235, 235, 249, 262, 262, 266, 266, 293, 361, 363], "ζ = 1/3*": [71, 72, 77, 78, 99, 104, 115, 152, 154, 156, 156, 158, 161, 162, 174, 178, 183, 183, 200, 201, 204, 211, 211, 214, 224, 226, 237, 241, 253, 257, 257, 273, 288, 302, 303, 313], "ζ = 1/2": [63, 76, 77, 79, 98, 106, 114, 146, 146, 150, 150, 163, 163, 164, 174, 175, 188, 189, 191, 201, 203, 207, 211, 226, 227, 231, 233, 247, 251, 253, 260, 262, 272, 297, 321, 327]}, "(0, 0, ζ)": {"ζ = 0": [0, 0, 0, 86, 86, 96, 96, 115, 123, 128, 128, 167, 167, 168, 177, 177, 183, 196, 196, 209, 209, 210, 210, 217, 234, 234, 235, 235, 249, 262, 262, 266, 266, 293, 361, 363], "ζ = 3/4*": [33, 33, 57, 85, 85, 89, 89, 115, 123, 129, 129, 156, 169, 169, 177, 177, 184, 195, 195, 209, 209, 212, 212, 216, 230, 230, 238, 238, 250, 262, 262, 267, 267, 292, 362, 364], "ζ = 3/2": [55, 55, 74, 74, 86, 86, 92, 117, 122, 130, 130, 134, 170, 170, 177, 177, 184, 194, 194, 210, 210, 213, 213, 215, 226, 226, 239, 239, 251, 262, 262, 269, 269, 291, 362, 365]}}, "density_of_states": {"bin_width_cm-1": 20, "percent_of_modes": [0, 0, 1, 8, 4, 6, 4, 6, 15, 10, 11, 8, 11, 6, 3, 1, 3, 2, 0]}, "mean_frequency_cm-1": 189, "mean_frequency_by_element_cm-1": {"Ca": 169, "Ag": 97, "Al": 224}, "debye_temperature_of_the_mean_frequency_K": 363, "widest_gap_cm-1": 0, "zero_point_energy_meV_per_atom": 35.2, "vibrational_free_energy_meV_per_atom": {"50 K": 35, "100 K": 32, "200 K": 16, "298 K": -11, "600 K": -135, "1000 K": -358}, "vibrational_entropy_J_per_K_mol_atoms": {"50 K": 2.4, "100 K": 9.0, "200 K": 21.5, "298 K": 30.3, "600 K": 47.1, "1000 K": 59.7}, "isochoric_heat_capacity_J_per_K_mol_atoms": {"50 K": 5.4, "100 K": 14.1, "200 K": 21.1, "298 K": 23.1, "600 K": 24.5, "1000 K": 24.8}, "isochoric_specific_heat_at_298_K_J_per_g_K": 0.528, "mean_on_site_force_constant_N_per_m": {"Ca": 72, "Ag": 73, "Al": 86}, "rms_displacement_along_one_axis_at_298_K_Å": {"Ca": 0.094, "Ag": 0.102, "Al": 0.091}, "rms_displacement_along_one_axis_at_0_K_Å": {"Ca": 0.052, "Ag": 0.043, "Al": 0.056}, "rms_displacement_by_axis_at_298_K_Å": {"Ca": {"c": 0.1, "perpendicular to c": 0.091}, "Ag": {"c": 0.082, "perpendicular to c": 0.111}, "Al": {"c": 0.089, "perpendicular to c": 0.092}}}, "structure": {"cell": {"a": 5.602, "c": 26.724}, "sites": [["Ca", "3a", 0, 0, 0], ["Ca", "6c", 0, 0, 0.1435], ["Ag", "6c", 0, 0, 0.3355], ["Al", "3b", 0, 0, 0.5], ["Al", "18h", 0.1693, 0.8307, 0.4151]], "relaxed_in": "r²SCAN", "starting_structure": "a measured one from the Crystallography Open Database"}, "ground_state": {"method": "r²SCAN", "program": "dft", "energy_above_hull_meV_per_atom": 0, "magnetic_order": "none"}, "notes_on_the_results": {"notes": ["The zone's boundary is listed only where a wave doubles the cell. The softest mode there has 76% of its kinetic energy on Ag, 13% on Al and 11% on Ca, and moves the atoms mostly perpendicular to c. Ag moves furthest.", "The spectrum has no gap wider than 6 cm⁻¹."]}, "run_times": {"this_property": ["r²SCAN single point (12 atoms, 392 k-points): 23 s on 4 vCPUs (AMD EPYC).", "r²SCAN single point, 41 runs: from 22 s (12 atoms, 392 k-points) to 82 s (24 atoms, 196 k-points) on 16 vCPUs, summing to 37 min.", "phonopy, phonon spectrum and thermal properties from given force constants (12 atoms): 2 s on 4 vCPUs (AMD EPYC).", "phonopy, phonon density of states from given force constants (12 atoms): 2 s on 4 vCPUs (AMD EPYC).", "phonopy, phonon dispersion from given force constants (12 atoms): 2 s on 4 vCPUs (AMD EPYC).", "Together these used 9.8 vCPU-hours."]}}